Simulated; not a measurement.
{"formula": "MnWO4", "space_group": "P2/c", "property": "the optical frequencies, with the atoms that move in each", "method": {"name": "lattice dynamics at Γ, starting from the crystal as relaxed in revPBE", "program": "our DFT code", "run_in": "revPBE", "as_run": ["Our DFT code calculated the vibrations at Γ by perturbation theory in revPBE, for the relaxed crystal, in its magnetic order."], "in_general": "The harmonic frequencies at the zone centre of the primitive cell are calculated in the ground state's own method and magnetic order, for a metal or an insulator. They leave out the longitudinal shift, anharmonicity and the rest of the zone, so they can't show that a crystal is stable. Against 15 or more crystals' measurements, r²SCAN's and HSE06's highest frequency was typically 2 or 3% off, more if soft. Our DFT code gives the force constants, or VASP the forces on displaced atoms, from which our own scripts take them. The scripts impose the crystal's symmetry and the acoustic sum rule, and find the modes."}, "notes": ["Our DFT code calculated the vibrations at Γ by perturbation theory in revPBE, for the relaxed crystal, in its magnetic order."], "structure": {"cell": {"a": 4.85, "b": 5.899, "c": 5.039, "beta": 91.25}, "sites": [["Mn", "2e", 0, 0.1821, 0.25], ["W", "2f", 0.5, 0.6774, 0.25], ["O", "4g", 0.2471, 0.1316, 0.6016], ["O", "4g", 0.2887, 0.3943, 0.0591]], "relaxed_in": "revPBE", "starting_structure": "a measured one from the Crystallography Open Database"}, "values": {"lowest_optical_vibration_at_Γ_in_cm⁻¹": 73, "highest_vibration_at_Γ_without_the_longitudinal_shift_in_cm⁻¹": 797}, "notes_on_the_results": {"notes": ["Optical vibrations at Γ in cm⁻¹, each with the element that has the largest share of its kinetic energy: 73 (79% W), 116 (50% Mn), 136 (66% Mn), 141 (81% Mn), 141 (46% Mn), 167 (69% O), 170 (78% Mn), 171 (66% Mn), 176 (47% Mn), 233 (86% O), 245 (72% O), 254 (97% O), 257 (39% W), 268 (71% O), 288 (95% O), 297 (99% O), 316 (97% O), 323 (83% O), 328 (89% O), 380 (98% O), 393 (100% O), 402 (96% O), 435 (97% O), 465 (99% O), 498 (100% O), 507 (90% O), 603 (97% O), 610 (95% O), 643 (97% O), 700 (89% O), 713 (91% O), 785 (99% O), 797 (96% O). In a polar crystal these are the transverse frequencies.", "Each element's frequency in cm⁻¹, if one of its atoms moved in every primitive cell, all in step, with the other atoms held, as a root mean square over sites and directions: Mn 168, W 237 and O 468. The root mean square of all the frequencies at Γ, with the three acoustic ones as zero, is 400 cm⁻¹."]}, "run_times": {"this_calculation": ["Our DFT code, revPBE DFPT Γ-point phonons with their ground state (48 atoms, 30 k-points, spin-polarised): 3.3 h on 16 vCPUs (AMD EPYC)."]}}